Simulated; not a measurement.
{"formula": "CsMn(CN)3", "space_group": "Fm-3m", "property": "a calculation that gave no result", "of": {"calculation": "small strains"}, "method": {"name": "small strains, for the crystal as relaxed in r²SCAN", "program": "The DFT code for the ground state"}, "notes": ["The remaining notes are on the crystal's structure and ground state.", "Without a U, r²SCAN can turn an insulating salt or complex with moments into a metal.", "r²SCAN can give a metal moments that are too large, or that the real one lacks, and can choose the wrong order."], "structure": {"cell": {"a": 10.053}, "sites": [["Cs", "8c", 0.25, 0.25, 0.25], ["Mn", "4a", 0, 0, 0], ["Mn", "4b", 0.5, 0.5, 0.5], ["C", "24e", 0.1902, 0, 0], ["N", "24e", 0.3071, 0, 0]], "relaxed_in": "r²SCAN", "starting_structure": "a calculated one from the Materials Project"}, "ground_state": {"method": "r²SCAN", "program": "dft", "energy_above_hull_meV_per_atom": 95, "magnetic_order": "ferromagnetic"}, "notes_on_the_results": {"notes": ["A strained cell's electrons did not reach self-consistency."]}, "run_times": {"this_calculation": ["r²SCAN relaxation in a fixed cell for the elastic constants, 4 runs (16 atoms, 10×10×10 k-mesh, spin-polarised): from 47 s (5 steps) to 89 s (6 steps) on 16 vCPUs (AMD EPYC), summing to 4.5 min.", "r²SCAN relaxation in a fixed cell for the elastic constants, 2 runs (16 atoms, 10×10×10 k-mesh, spin-polarised): 90 s (2 steps) and 9.8 min (5 steps) on 16 vCPUs (AMD EPYC).", "r²SCAN relaxation in a fixed cell for the elastic constants, with its SCF unconverged, 8 runs (16 atoms, 10×10×10 k-mesh, spin-polarised): from 4.8 min to 13 min (2 steps) on 16 vCPUs (AMD EPYC), summing to 67 min.", "Together these used 22 vCPU-hours."]}}